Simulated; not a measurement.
{"series": "Ions by the loss of I from MgIX, in the gas", "what_changes": "the ligand X", "about": "These values are gathered from the members' own records, and the series may have further members that aren't given here. A pair of members is compared in the methods that have both. The methods disagree on it if two put it in opposite orders, each by more than any stated margin, and it's otherwise too close to tell if one is within that margin. Signs are counted likewise. A percentage is null where the mean size is within the margin. Agreement between methods doesn't show that they're right.", "quantities": [{"quantity": "the threshold at 0 K of dissociative attachment, with the electron on what is lost, in eV", "methods_and_checks": ["A threshold is the least energy that an electron has to bring for the parts at rest, with no barrier or resonance calculated, and a negative one means that the step gives out energy. Single points in PySCF, in a triple-zeta basis with diffuse functions (quadruple zeta for CCSD(T)), on ωB97X-D3(BJ) structures, with a shared spin–orbit shift and, unless the value is vertical, zero-point energy. A member may never have been made. Each ion has the lowest form that any start reached. Other isomers weren't searched for, and may lie lower. Thresholds of attachment aren't checked against measurements."], "members": [{"member": "e⁻ + MgClI → MgCl + I⁻ (X = Cl)", "ωB97M-V": 0.46, "PBE0-D3(BJ)": 0.36, "r²SCAN-D4": 0.35, "B2GP-PLYP-D3(BJ)": 0.44, "CCSD(T)": 0.43}, {"member": "e⁻ + MgI2 → MgI + I⁻ (X = I)", "ωB97M-V": 0.44, "PBE0-D3(BJ)": 0.34, "r²SCAN-D4": 0.34, "B2GP-PLYP-D3(BJ)": 0.41, "CCSD(T)": 0.42}, {"member": "e⁻ + MgI(NH2) → Mg(NH2) + I⁻ (X = NH2, amido)", "ωB97M-V": 0.6, "PBE0-D3(BJ)": 0.48, "r²SCAN-D4": 0.46, "B2GP-PLYP-D3(BJ)": 0.58, "CCSD(T)": 0.55}, {"member": "e⁻ + MgI(OH) → Mg(OH) + I⁻ (X = OH, hydroxo)", "ωB97M-V": 0.54, "PBE0-D3(BJ)": 0.42, "r²SCAN-D4": 0.4, "B2GP-PLYP-D3(BJ)": 0.51, "CCSD(T)": 0.49}], "agreement": {"margin": 0.05, "all methods": {"on_each_member's_sign": {"agree": 4, "disagree": 0}, "on_each_pair's_order": {"agree": 4, "disagree": 0, "too_close_to_tell": 2}}, "PBE0-D3(BJ) against ωB97M-V": {"on_each_member's_sign": {"agree": 4, "disagree": 0}, "on_each_pair's_order": {"agree": 5, "disagree": 0, "too_close_to_tell": 1}, "mean_difference": -0.11, "mean_absolute_difference_as_percent_of_the_mean_size": 21.6, "mean_absolute_difference_in_changes_between_members_as_percent_of_their_mean_size": 14.3}, "r²SCAN-D4 against ωB97M-V": {"on_each_member's_sign": {"agree": 4, "disagree": 0}, "on_each_pair's_order": {"agree": 4, "disagree": 0, "too_close_to_tell": 2}, "mean_difference": -0.122, "mean_absolute_difference_as_percent_of_the_mean_size": 24.0, "mean_absolute_difference_in_changes_between_members_as_percent_of_their_mean_size": 26.8}, "B2GP-PLYP-D3(BJ) against ωB97M-V": {"on_each_member's_sign": {"agree": 4, "disagree": 0}, "on_each_pair's_order": {"agree": 5, "disagree": 0, "too_close_to_tell": 1}, "mean_difference": -0.025, "mean_absolute_difference_as_percent_of_the_mean_size": 4.9, "mean_absolute_difference_in_changes_between_members_as_percent_of_their_mean_size": 7.1}, "CCSD(T) against ωB97M-V": {"on_each_member's_sign": {"agree": 4, "disagree": 0}, "on_each_pair's_order": {"agree": 5, "disagree": 0, "too_close_to_tell": 1}, "mean_difference": -0.0375, "mean_absolute_difference_as_percent_of_the_mean_size": 7.4, "mean_absolute_difference_in_changes_between_members_as_percent_of_their_mean_size": 19.6}}}, {"quantity": "the threshold at 0 K of dissociative ionisation, in eV", "methods_and_checks": ["A threshold is the least energy that an electron has to bring for the parts at rest, with no barrier or resonance calculated, and a negative one means that the step gives out energy. Single points in PySCF, in a triple-zeta basis with diffuse functions (quadruple zeta for CCSD(T)), on ωB97X-D3(BJ) structures, with a shared spin–orbit shift and, unless the value is vertical, zero-point energy. A member may never have been made. Each ion has the lowest form that any start reached. Other isomers weren't searched for, and may lie lower. The check that follows covers only the members that are marked as within it. On 16 measured thresholds of dissociative ionisation (of halomethanes, three hydrides and three carbonyls), ωB97M-V is off by a mean of 0.25 eV (2.1%), which passes the limit of 3% that was set beforehand, as do its trends."], "members": [{"member": "e⁻ + MgClI → MgCl⁺ + I + 2 e⁻ (X = Cl)", "ωB97M-V": 11.01, "PBE0-D3(BJ)": 11.15, "r²SCAN-D4": 11.14, "B2GP-PLYP-D3(BJ)": 11.11, "CCSD(T)": 11.06}, {"member": "e⁻ + MgI2 → MgI⁺ + I + 2 e⁻ (X = I)", "ωB97M-V": 10.72, "PBE0-D3(BJ)": 10.83, "r²SCAN-D4": 10.86, "B2GP-PLYP-D3(BJ)": 10.77, "CCSD(T)": 10.77}, {"member": "e⁻ + MgI(NH2) → Mg(NH2)⁺ + I + 2 e⁻ (X = NH2, amido)", "ωB97M-V": 10.51, "PBE0-D3(BJ)": 10.65, "r²SCAN-D4": 10.65, "B2GP-PLYP-D3(BJ)": 10.61, "CCSD(T)": 10.57}, {"member": "e⁻ + MgI(OH) → Mg(OH)⁺ + I + 2 e⁻ (X = OH, hydroxo)", "ωB97M-V": 10.79, "PBE0-D3(BJ)": 10.93, "r²SCAN-D4": 10.89, "B2GP-PLYP-D3(BJ)": 10.89, "CCSD(T)": 10.81}], "agreement": {"margin": 0.05, "all methods": {"on_each_member's_sign": {"agree": 4, "disagree": 0}, "on_each_pair's_order": {"agree": 5, "disagree": 0, "too_close_to_tell": 1}}, "PBE0-D3(BJ) against ωB97M-V": {"on_each_member's_sign": {"agree": 4, "disagree": 0}, "on_each_pair's_order": {"agree": 6, "disagree": 0}, "mean_difference": 0.133, "mean_absolute_difference_as_percent_of_the_mean_size": 1.2, "mean_absolute_difference_in_changes_between_members_as_percent_of_their_mean_size": 5.7}, "r²SCAN-D4 against ωB97M-V": {"on_each_member's_sign": {"agree": 4, "disagree": 0}, "on_each_pair's_order": {"agree": 5, "disagree": 0, "too_close_to_tell": 1}, "mean_difference": 0.128, "mean_absolute_difference_as_percent_of_the_mean_size": 1.2, "mean_absolute_difference_in_changes_between_members_as_percent_of_their_mean_size": 8.3}, "B2GP-PLYP-D3(BJ) against ωB97M-V": {"on_each_member's_sign": {"agree": 4, "disagree": 0}, "on_each_pair's_order": {"agree": 6, "disagree": 0}, "mean_difference": 0.0875, "mean_absolute_difference_as_percent_of_the_mean_size": 0.8, "mean_absolute_difference_in_changes_between_members_as_percent_of_their_mean_size": 9.6}, "CCSD(T) against ωB97M-V": {"on_each_member's_sign": {"agree": 4, "disagree": 0}, "on_each_pair's_order": {"agree": 5, "disagree": 0, "too_close_to_tell": 1}, "mean_difference": 0.045, "mean_absolute_difference_as_percent_of_the_mean_size": 0.4, "mean_absolute_difference_in_changes_between_members_as_percent_of_their_mean_size": 7.6}}}, {"quantity": "the threshold at 0 K of dissociative attachment, with the electron on what remains, in eV", "methods_and_checks": ["A threshold is the least energy that an electron has to bring for the parts at rest, with no barrier or resonance calculated, and a negative one means that the step gives out energy. Single points in PySCF, in a triple-zeta basis with diffuse functions (quadruple zeta for CCSD(T)), on ωB97X-D3(BJ) structures, with a shared spin–orbit shift and, unless the value is vertical, zero-point energy. A member may never have been made. Each ion has the lowest form that any start reached. Other isomers weren't searched for, and may lie lower. Thresholds of attachment aren't checked against measurements."], "members": [{"member": "e⁻ + MgClI → MgCl⁻ + I (X = Cl)", "ωB97M-V": 1.76, "PBE0-D3(BJ)": 1.82, "r²SCAN-D4": 1.96, "B2GP-PLYP-D3(BJ)": 1.88, "CCSD(T)": 1.78}, {"member": "e⁻ + MgI2 → MgI⁻ + I (X = I)", "ωB97M-V": 1.55, "PBE0-D3(BJ)": 1.63, "r²SCAN-D4": 1.78, "B2GP-PLYP-D3(BJ)": 1.67, "CCSD(T)": 1.58}, {"member": "e⁻ + MgI(NH2) → Mg(NH2)⁻ + I (X = NH2, amido)", "ωB97M-V": 2.45, "PBE0-D3(BJ)": 2.45, "r²SCAN-D4": 2.55, "B2GP-PLYP-D3(BJ)": 2.53, "CCSD(T)": 2.4}, {"member": "e⁻ + MgI(OH) → Mg(OH)⁻ + I (X = OH, hydroxo)", "ωB97M-V": 2.27, "PBE0-D3(BJ)": 2.28, "r²SCAN-D4": 2.4, "B2GP-PLYP-D3(BJ)": 2.38, "CCSD(T)": 2.27}], "agreement": {"margin": 0.05, "all methods": {"on_each_member's_sign": {"agree": 4, "disagree": 0}, "on_each_pair's_order": {"agree": 6, "disagree": 0}}, "PBE0-D3(BJ) against ωB97M-V": {"on_each_member's_sign": {"agree": 4, "disagree": 0}, "on_each_pair's_order": {"agree": 6, "disagree": 0}, "mean_difference": 0.0375, "mean_absolute_difference_as_percent_of_the_mean_size": 1.9, "mean_absolute_difference_in_changes_between_members_as_percent_of_their_mean_size": 9.0}, "r²SCAN-D4 against ωB97M-V": {"on_each_member's_sign": {"agree": 4, "disagree": 0}, "on_each_pair's_order": {"agree": 6, "disagree": 0}, "mean_difference": 0.165, "mean_absolute_difference_as_percent_of_the_mean_size": 8.2, "mean_absolute_difference_in_changes_between_members_as_percent_of_their_mean_size": 14.3}, "B2GP-PLYP-D3(BJ) against ωB97M-V": {"on_each_member's_sign": {"agree": 4, "disagree": 0}, "on_each_pair's_order": {"agree": 6, "disagree": 0}, "mean_difference": 0.107, "mean_absolute_difference_as_percent_of_the_mean_size": 5.4, "mean_absolute_difference_in_changes_between_members_as_percent_of_their_mean_size": 4.0}, "CCSD(T) against ωB97M-V": {"on_each_member's_sign": {"agree": 4, "disagree": 0}, "on_each_pair's_order": {"agree": 6, "disagree": 0}, "mean_difference": 0.0, "mean_absolute_difference_as_percent_of_the_mean_size": 1.2, "mean_absolute_difference_in_changes_between_members_as_percent_of_their_mean_size": 8.1}}}]}